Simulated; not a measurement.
{"formula": "HfZr2Au", "space_group": "P4mm", "property": "plasma frequency and Fermi velocity", "method": {"name": "r²SCAN", "program": "The DFT code and BoltzTraP2 26.3.1", "known_error": "In our tests on 28 metals, its plasma frequencies missed the measured ones by 13% in the median and were mostly too high, most of all in the magnets Fe and FeSn, at 1.7 and 2.6 times the measured."}, "notes": ["BoltzTraP2 interpolated the bands from 544 irreducible k-points. The sums over the Fermi surface are at 300 K, without spin–orbit coupling. The plasma frequency is Drude's, unscreened. All electrons are taken to have one mean free path λ, which isn't calculated. Correlations that make electrons heavier are left out."], "structure": {"cell": {"a": 3.226, "c": 8.185}, "sites": [["Hf", "1a", 0, 0, 0], ["Zr", "1a", 0, 0, 0.4651], ["Zr", "1b", 0.5, 0.5, 0.74], ["Au", "1b", 0.5, 0.5, 0.2223]], "relaxed_in": "r²SCAN", "starting_structure": "a calculated one from the Alexandria database"}, "values": {"plasma_frequency_eV": 2.86, "rms_fermi_velocity_1e5_m_per_s": 3.3, "resistivity_times_mean_free_path_1e-16_ohm_m2": 21.6, "lowest_plasma_frequency_eV": 2.29, "highest_plasma_frequency_eV": 3.11, "resistivity_times_mean_free_path_along_best_axis_1e-16_ohm_m2": 18.8, "resistivity_times_mean_free_path_along_worst_axis_1e-16_ohm_m2": 31.0}, "ground_state": {"method": "r²SCAN", "program": "dft", "energy_above_hull_meV_per_atom": 52, "magnetic_order": "none"}, "notes_on_the_results": {"notes": ["The plasma frequency is 3.11 eV in the ab plane and 2.29 along c, with a root mean square of 2.86. On their own k-mesh, these sums have 0.61 states per eV and atom at the Fermi level.", "The resistivity times λ is 18.8 × 10⁻¹⁶ Ω m² in the ab plane and 31.0 along c, with a harmonic mean of 21.6."]}, "run_times": {"this_property": ["r²SCAN single point with band energies, 5 runs (4 atoms, 486 k-points): from 16 s to 36 s (both of those: bands at 320 k-points) on 4 vCPUs, summing to 2.2 min.", "BoltzTraP2, band interpolation and Boltzmann transport, 3 runs (4 atoms, 5 bands): from 5 s (92 irreducible k-points) to 5 s (544 irreducible k-points) on 4 vCPUs (AMD EPYC), summing to 15 s.", "Together these used 9.8 vCPU-minutes."]}}